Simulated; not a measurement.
{"formula": "Rb2Dy2US6", "space_group": "C2/m", "property": "effective masses", "method": {"name": "r²SCAN+rVV10 without spin–orbit coupling or phonons, as the bare bands' conductivity masses, averaged over each edge's carriers at 300 K", "program": "Our DFT code and BoltzTraP2 26.3.1"}, "notes": ["A carrier's mass is the harmonic mean over directions.", "The distance to the next band is the least at one k-point, among the states within 0.1 eV of the edge.", "The masses are averaged over magnetic domains.", "Real 4f levels, which are left out, can lie within the gap, and then take the place of a band edge.", "The moments are held in their order, which a real crystal may have lost at 300 K. Another order, even of nearly the same energy, can halve or double a heavy mass.", "Values are capped at 50 mₑ. A heavier mass is only rough, and the interpolation's noise can make it far too light.", "In reality an actinide's 5f bands are much changed by spin–orbit coupling and by correlation, which are left out, so the figures for any edge that is made of them are only a rough guide.", "The remaining notes are on the crystal's structure and ground state.", "Dy is calculated as trivalent, with its 4f electrons held in the core, so their moment and levels are left out. Its PAW file is pslibrary's, regenerated with an added f projector that was set by agreement with VASP.", "A partly filled 5f shell has several states in r²SCAN, and a calculation can end in one that is up to 0.1 eV per atom above the lowest, with another gap and another ranking of the magnetic orders.", "The ground state's moments on uranium are the spins alone, without the orbital moments that spin–orbit coupling brings. The real moments on uranium, and their order, may be quite different, or they may vanish.", "r²SCAN puts the filled 5f levels of uranium too high and the empty ones too low, so the real gap may be much wider than r²SCAN's.", "r²SCAN+rVV10 can choose the wrong magnetic order, or give one to a crystal that really has none."], "caution": "Some of these results are doubtful; see the notes after them.", "structure": {"cell": {"a": 6.935, "b": 12.047, "c": 8.084, "beta": 106.88}, "sites": [["Rb", "4g", 0, 0.1682, 0], ["Dy", "4h", 0, 0.3334, 0.5], ["U", "2c", 0, 0, 0.5], ["S", "4i", 0.2657, 0, 0.3115], ["S", "8j", 0.2282, 0.1662, 0.6888]], "relaxed_in": "r²SCAN+rVV10", "starting_structure": "a calculated one from the Alexandria database"}, "values": {"electron_mass_mₑ": 27, "electron_masses_by_direction_mₑ": {"at 3° from a": 15, "along b": 28, "at 3° from the normal to the ab plane": "over 50"}, "electron_density_of_states_mass_mₑ": 13, "effective_density_of_conduction_states_at_300_K_per_cm3": 1.2e+21, "distance_to_the_next_conduction_band_of_its_spin_eV": 0.2, "hole_mass_mₑ": "over 50", "hole_masses_by_direction_mₑ": {"along b": 38, "at 2° from a": "over 50", "at 2° from the normal to the ab plane": "over 50"}, "hole_density_of_states_mass_mₑ": 22, "effective_density_of_valence_states_at_300_K_per_cm3": 2.6e+21, "distance_to_the_next_valence_band_of_its_spin_eV": 0.01}, "ground_state": {"method": "r²SCAN+rVV10", "program": "our DFT code", "energy_above_hull_meV_per_atom": 7, "magnetic_order_without_4f_moments": "antiferromagnetic"}, "notes_on_the_results": {"notes": ["Electrons: 14.6 mₑ at 3° from a, 27.8 along b and 170 at 3° from the normal to the ab plane, with a harmonic mean of 27.1. Their density-of-states mass, with all bands and valleys, is 12.8 mₑ. At the edge's own wavevector, the next band of its spin lies 0.27 eV higher. Among the states within 0.1 eV of the edge, that vertical distance falls to about 0.20 eV.", "Holes: 38.1 mₑ along b, 53 at 2° from a and 520 at 2° from the normal to the ab plane, with a harmonic mean of 64. Their density-of-states mass, with all bands and valleys, is 22.1 mₑ. At the edge's own wavevector, the next band of its spin lies 0.01 eV lower. Among the states within 0.1 eV of the edge, that vertical distance is no smaller.", "The gap of these bands, 0.97 eV, is well under HSE06's, 2.75, so their edges may be other states than the real ones, or have other shapes.", "The magnetic cell is twice as large as the crystal's primitive cell. That folds the bands, so the next band can be the same one, brought from another wavevector.", "The remaining notes are on the crystal's structure and ground state.", "In its magnetic order, a distortion strains the crystal by up to 0.3%, which is averaged out in the structure that is given."], "on_the_method": {"known_error": "We have no test on magnets or on bands as narrow as its electrons' and holes', whose masses depend strongly on the functional, and whose real carriers often hop as small polarons."}}, "run_times": {"this_property": ["Our DFT code, r²SCAN+rVV10 single point with band energies, 5 runs (22 atoms, 72 k-points, spin-polarised): from 80 s (bands at 46 k-points) to 3.6 min (bands at 320 k-points) on 16 vCPUs (Intel Xeon), summing to 10 min.", "BoltzTraP2, band interpolation and Boltzmann transport (22 atoms, 10 bands, 187 irreducible k-points): 4 s on 4 vCPUs (AMD EPYC).", "Together these used 2.8 vCPU-hours."]}}